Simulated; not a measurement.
{"formula": "TiVMn", "space_group": "Imma", "property": "electric field gradients and quadrupole couplings", "method": {"name": "r²SCAN", "program": "dft", "known_error": "In our tests on 74 crystals, none a known magnet or with a U, 83 quadrupole couplings lay typically 10% from the measured ones, but small ones can be far off, and in four salts with nearly degenerate d orbitals Fe's Mössbauer splittings were mostly 1.6 to 3 times too large."}, "notes": ["The gradients are for atoms at rest. Vzz is the tensor's principal value of largest size. A coupling is the size of eQVzz/h, for the isotope's tabulated quadrupole moment Q (Stone, IAEA, INDC(NDS)-0833, 2021).", "The gradients are those of the magnetic state, whose order, uneven filling of the orbitals or slight distortion can give a site a gradient or an asymmetry that the structure's symmetry forbids. Where it makes a site's atoms differ, the largest is given. An NQR line leaves out the hyperfine field of that order, which would split it.", "The remaining notes are on the crystal's structure and ground state.", "r²SCAN can give a metal moments that are too large, or that the real one lacks, and can choose the wrong order."], "caution": "Some of these results are doubtful; see the notes after them.", "values": {"sites": {"Ti": {"Vzz_1e21_V_per_m2": 0.87, "asymmetry": 0.65, "isotope": "49Ti", "quadrupole_coupling_size_MHz": 5.17, "highest_NQR_line_MHz": 1.06}, "V": {"Vzz_1e21_V_per_m2": 2.39, "asymmetry": 0.08, "Vzz_axis": "at 23° to its shortest bond (to V)", "isotope": "51V", "quadrupole_coupling_size_MHz": 3.01, "highest_NQR_line_MHz": 0.644}, "Mn": {"Vzz_1e21_V_per_m2": -2.66, "asymmetry": 0.22, "isotope": "55Mn", "quadrupole_coupling_size_MHz": 21.2, "highest_NQR_line_MHz": 6.3}}}, "structure": {"cell": {"a": 5.109, "b": 4.936, "c": 6.844}, "sites": [["Ti", "4e", 0, 0.25, 0.6224], ["V", "4a", 0, 0, 0], ["Mn", "4c", 0.25, 0.25, 0.25]], "relaxed_in": "r²SCAN", "starting_structure": "a calculated one from the Alexandria database"}, "ground_state": {"method": "r²SCAN", "program": "dft", "energy_above_hull_meV_per_atom": 12, "magnetic_order": "ferrimagnetic"}, "notes_on_the_results": {"notes": ["Among the atoms of V, Vzz lies along 2 different directions.", "By Löwdin's projections, V's d orbitals hold 4.05 electrons, and dxy + dx²−y² − (dxz + dyz)/2 − dz² is 0.00, with z along the axis of Vzz. These counts move charge from anions to cations, so they compare only between sites with like neighbours, and to about 0.03 electron. A positive imbalance makes Vzz more positive, but uneven p orbitals, which aren't counted, often outweigh it.", "At Ti and Mn, a coarser mesh of k-points may change the gradient by up to a quarter, or by 0.04 × 10²¹ V/m² where it is small."]}, "run_times": {"this_property": ["r²SCAN single point with electric field gradients, 2 runs (6 atoms, spin-polarised): 41 s (13×13×13 k-mesh) and 82 s (17×17×17 k-mesh) on 16 vCPUs (AMD EPYC).", "r²SCAN single point (6 atoms, 10×10×10 k-mesh, spin-polarised): 76 s on 4 vCPUs (AMD EPYC).", "Together these used 38 vCPU-minutes."]}}